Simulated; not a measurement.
{"step": "N–H → bare N + H on a nearby anion", "site": "a dangling bond on N, backed by three Ga", "place": "1.1 Å into the GaN from interface 2, the N face, (000-1), of GaN under Al₂O₃", "stack": "Al₂O₃ on GaN(0001)", "series": ["the step X–H → bare X + H on a nearby anion (X is the site's own atom), at the dangling bonds in a stack of Al₂O₃ on GaN(0001)", "X–H → bare X + H on a nearby anion (X is the site's own atom), at the dangling bond that H167 leaves in a stack of Al₂O₃ on Al₀.₂₅Ga₀.₇₅N(0001), and in stacks of the same bonding, by the channel's share of Al"], "model": "The clean cell has 285 atoms and is 11.5 × 11.5 Å in the plane. It repeats 13 Å of GaN and 11 Å of amorphous Al₂O₃, with no vacuum. The cell is a periodic stack of 13 Å of GaN(0001), at its own r²SCAN lattice in the plane, and 11 Å of amorphous Al₂O₃, of about 3.2 g/cm³. The channel's two faces have 14 Ga–O, 12 N–Al, 3 N–H and 1 Ga–H bonds. The film has just enough oxygen to close every shell. The learned potentials NEP89 and PET-MAD melted the film and cooled it over about 110 ps, with restraints that kept the faces' chosen bonds, the layers and a small dipole, and hindered its crystallising. It was chosen from several such quenches for a clean gap and a weak field in the channel, in r²SCAN. r²SCAN made and undid 24 defects in it, to let it settle, and relaxed its atoms and its period. A real interface has many local structures, and this is only one model. The disorder of so small a cell leaves a built-in field of about 0.9 V/nm in the film, in HSE06, which shifts its levels with depth. The Al₂O₃ has partly ordered, following the crystal, with its O in five planes, so it is no true glass, though its band edges are taken as the glass's.", "method": "Plane-wave PAW DFT in our DFT code, with waves that fade out about a cutoff of 510 eV and end at 561, the one k-point (¼, ¼, ¼) and 0.01 eV of Gaussian smearing. A model of springs sketched routes for this step, with its possible partners and the sides from which they meet. A learned potential followed those, and proposed 2 routes. The meta-GGA r²SCAN took a single point at each one's top, and relaxed the ends of each, with all atoms free in a fixed lattice. It ran a climbing-image nudged elastic band of five inner images on 1 of them. The screened hybrid HSE06 then relaxed that route's ends and band again. The values in the double range-separated hybrid HISS are single points on HSE06's structures. The values in the GGA RPBE are single points on r²SCAN's structures. The periodic images of each stage's fitted dipole are removed by this study's own model of layered dielectrics. Every functional's start, top and end were solved with a search for lower electronic states. This is one step at one site of one model, and another mechanism can be lower. The energies have no vibrations, tunnelling or temperature.", "known_errors": "Against 10 measured activation energies of H₂'s reaction with dangling bonds and of the H's loss, with zero-point terms, HSE06 was 0.35 eV off on average (16% of their size). That missed our marks, but beat predicting no change between like cases. The others' mean misses were: HISS 0.36 eV (17%), r²SCAN 0.39 eV (18%). At the Si and Ge of a channel, its barriers counted from H₂ in the gas were on average 0.33 eV too low (21%), and its energies to free an H atom 0.48 eV too high (18%). Some of the measured barriers count from H₂ dissolved in the oxide, which could move that first error by 0.1 eV (6%) either way. Those are all in Si, SiGe, SiC or SiO₂, and no other material's, passivant's or step's energy was checked. In 162 cases drawn at random, a wider search from another seed found a top over 0.1 eV lower in r²SCAN for 11, by up to 1.05 eV (65% of its barrier). In 124 cases, VASP's r²SCAN barrier on the same structures differed by 0.01 eV on average (0.9%).", "notes": ["In r²SCAN the end lies under 0.03 eV below the top, and so is hardly a minimum.", "In RPBE the top's final energy lies 0.02 eV under an end's, which stands for it."], "conventions": "The reaction energy is the end's less the start's. Each is this route's own local minimum, with the reactants or the products side by side, and their lowest form can lie well under it. Atoms keep their numbers in the clean stack, but for added ones and the site's own H, which follow those, and z runs across the layers. Each near atom is given in one periodic image, so a bond may cross the cell's edge. An IAO charge is an atom's charge in our DFT code's intrinsic atomic orbitals.", "bonds_in_HSE06": {"broken": ["N4–H286", "Al182–O239", "Al224–O245"], "formed": ["Al178–O217", "O245–H286"]}, "barrier_eV": {"HSE06": 2.18, "HISS": 2.35, "r²SCAN": 2.15, "RPBE": 2.01}, "reverse_barrier_eV": {"HSE06": 0.04, "HISS": 0.09, "r²SCAN": 0.01, "RPBE": 0.0}, "reaction_energy_eV": {"HSE06": 2.14, "HISS": 2.26, "r²SCAN": 2.14, "RPBE": 2.01}, "agreement_of_the_functionals": {"spread_of_the_barrier": "0.34 eV, or 16% of HSE06's barrier", "all_give_the_reaction_energy_one_sign": true}, "paths": {"HSE06": {"distance_along_it_angstrom": [0.0, 0.47, 0.85, 1.27, 1.72, 2.17, 2.52], "uncorrected_energy_eV": [0.0, 0.01, 0.11, 0.5, 1.28, 2.19, 2.15], "lengths_angstrom": {"N4–H286": [1.02, 1.02, 1.02, 1.03, 1.09, 1.56, 1.9], "Al178–O217": [2.59, 2.28, 2.21, 2.22, 2.23, 2.24, 2.24], "Al182–O239": [2.28, 2.48, 2.56, 2.6, 2.62, 2.62, 2.62], "Al224–O245": [1.94, 1.94, 2.0, 2.29, 2.58, 2.72, 2.62], "O245–H286": [2.82, 2.8, 2.58, 2.19, 1.7, 1.14, 1.02]}}, "r²SCAN": {"distance_along_it_angstrom": [0.0, 0.5, 0.92, 1.35, 1.8, 2.24, 2.5], "uncorrected_energy_eV": [0.0, 0.01, 0.11, 0.52, 1.35, 2.16, 2.15], "lengths_angstrom": {"N4–H286": [1.02, 1.02, 1.02, 1.03, 1.12, 1.61, 1.86], "Al178–O217": [2.62, 2.3, 2.18, 2.19, 2.21, 2.21, 2.21], "Al182–O239": [2.25, 2.48, 2.59, 2.62, 2.64, 2.65, 2.64], "Al224–O245": [1.94, 1.94, 2.0, 2.28, 2.56, 2.68, 2.61], "O245–H286": [2.82, 2.8, 2.57, 2.16, 1.65, 1.13, 1.04]}}}, "hydrogen's_vibrations_in_r²SCAN": {"moving_atoms_with_all_others_held": ["H286"], "harmonic_modes_per_cm": {"start": [934, 965, 3328], "top": [691, 1268, 1420], "end": [956, 1320, 2315]}, "note": "The top's unstable mode needs atoms that are held here, so it isn't among these, and the top's zero-point term keeps a mode too many.", "zero_point_energy_to_add_eV": {"barrier": {"H": -0.115, "D": -0.081}, "reverse_barrier": {"H": -0.075, "D": -0.053}, "reaction_energy": {"H": -0.039, "D": -0.028}}}, "rates": {"about": "Estimates as (kT/h) exp(−barrier/kT), with any zero-point term above, and with no entropy or tunnelling. They are for atoms that already lie as at that end, so the supply of a reactant isn't in them. A barrier under 0.15 eV has none, nor has a path with no top between its ends, or an end that is held or that lies over a dip. The isotope ratio is from the harmonic partition functions of the modes above. An error of 0.1 eV is a factor of 18 at 125 °C, and of 6 at 400 °C.", "forward at 125 °C": {"log10_per_second": {"HSE06": -13.2, "HISS": -15.4, "r²SCAN": -12.8, "RPBE": -11.1}, "spread_in_decades": 4.3, "rate_over_that_with_D_for_every_moving_H": 2.6}, "forward at 400 °C": {"log10_per_second": {"HSE06": -2.3, "HISS": -3.6, "r²SCAN": -2.1, "RPBE": -1.0}, "spread_in_decades": 2.6, "rate_over_that_with_D_for_every_moving_H": 1.7}}, "electrons_in_HSE06": {"gap of GaN, eV": 3.21, "start": {"iao_charges": {"H286": 0.3, "N4": -0.82, "O245": -0.89}}, "top": {"iao_charges": {"H286": 0.36, "N4": -0.89, "O245": -0.8}}, "end": {"iao_charges": {"H286": 0.39, "N4": -0.91, "O245": -0.77}, "localised orbitals over the valence edge of GaN": [{"eV": 0.03, "spin": "both", "filling": 1.0, "largest_shares": {"N4": 0.39, "N37": 0.07, "N33": 0.06}}]}}, "ends_in_HSE06": {"start": [{"atom": "H286", "bonds_angstrom": {"N4": 1.018}}, {"atom": "N4", "bonds_angstrom": {"H286": 1.018, "Ga22": 1.952, "Ga19": 1.952, "Ga18": 1.954}, "bond_angles_degrees": [106.0, 106.6, 107.6, 111.9, 111.9, 112.3]}, {"atom": "O245", "bonds_angstrom": {"Al280": 1.758, "Al223": 1.789, "Al224": 1.941}, "bond_angles_degrees": [111.2, 113.3, 127.5]}], "end": [{"atom": "H286", "bonds_angstrom": {"O245": 1.023}}, {"atom": "N4", "bonds_angstrom": {"Ga22": 1.893, "Ga18": 1.894, "Ga19": 1.912}, "bond_angles_degrees": [107.8, 107.9, 112.0]}, {"atom": "O245", "bonds_angstrom": {"H286": 1.023, "Al280": 1.82, "Al223": 1.875}, "bond_angles_degrees": [102.9, 103.8, 125.4]}]}, "near_atoms_in_HSE06_angstrom": {"start": {"H286": [-0.76, 0.73, 0.42], "O245": [0.94, -0.85, -1.2], "N4": [-0.76, 0.7, 1.43], "Al280": [2.37, -0.09, -0.51], "Al223": [0.12, -2.34, -0.64], "Ga22": [1.04, 1.21, 2.0], "Ga18": [-1.22, -1.12, 1.98], "N3": [0.08, -2.36, 1.25], "N8": [2.31, -0.1, 1.35], "O242": [-0.08, 2.66, -1.03], "O264": [-2.81, 0.33, -0.94], "O190": [-1.58, -2.36, -1.19], "O205": [-0.44, 0.66, -3.04], "O270": [2.71, 1.66, -0.75], "Ga19": [-2.1, 1.99, 2.01], "Al224": [0.82, -0.67, -3.13], "N13": [-2.96, -1.58, 1.3], "O172": [0.03, -2.31, -3.14], "O198": [3.69, -1.21, -0.96], "O235": [2.54, 0.03, -3.08], "O243": [1.29, -3.7, -0.95], "N37": [1.0, 1.2, 3.93], "O265": [2.7, -2.71, -2.82], "O239": [-2.11, -2.42, -4.99], "O217": [-1.36, 0.52, -5.61], "Al178": [-1.14, 3.1, -5.61], "Al182": [-4.03, -3.53, -4.48]}, "top, those over 0.1 Å from the start": {"H286": [0.0, 0.0, 0.0], "O245": [0.64, -0.58, -0.74], "N4": [-0.66, 0.59, 1.28], "Al280": [2.33, -0.05, -0.4], "O205": [-0.5, 0.7, -3.14], "Ga19": [-1.99, 1.87, 1.91], "Al224": [0.73, -0.56, -3.46], "O172": [0.1, -2.17, -3.07], "O235": [2.41, 0.01, -3.09], "O239": [-1.88, -2.27, -5.01], "O217": [-1.32, 0.73, -5.79], "Al178": [-1.18, 2.96, -5.65]}, "end, those over 0.1 Å from the start": {"H286": [0.1, -0.08, -0.24], "O245": [0.71, -0.64, -0.83], "N4": [-0.7, 0.63, 1.34], "Al280": [2.38, -0.06, -0.41], "Ga19": [-2.01, 1.89, 1.94], "Al224": [0.74, -0.57, -3.45], "O172": [0.11, -2.19, -3.08], "O235": [2.42, 0.0, -3.09], "O239": [-1.88, -2.28, -5.01], "O217": [-1.32, 0.72, -5.77], "Al178": [-1.17, 2.96, -5.65]}}, "other_routes_in_r²SCAN": ["Its end relaxed to the start's bonds, or most of the way."], "run_times": ["r²SCAN relaxation in our DFT code (285 atoms): 92 s on 16 vCPUs (AMD EPYC).", "r²SCAN single point with a search for lower states in our DFT code (285 atoms): 141 s on 16 vCPUs (AMD EPYC).", "sketches of the reaction's routes from a model of springs: 3 s on 2 vCPUs (AMD EPYC).", "searches for saddles and their ends with a learned potential, and not DFT (285 atoms): 16 s on one shared H100.", "r²SCAN single point in our DFT code, 2 runs (285 atoms): 88 to 108 s each on 16 vCPUs (AMD EPYC 9755).", "r²SCAN relaxation of a reaction's end in our DFT code, 4 runs (285 atoms): 122 to 206 s each on 16 vCPUs (AMD EPYC 9755, Intel Xeon).", "r²SCAN elastic band in our DFT code (285 atoms): 2,523 s on 16 vCPUs (Intel Xeon).", "r²SCAN single point with a search for lower states in our DFT code, 3 runs (285 atoms): 13 to 22 s each on one H100.", "HSE06 relaxation in our DFT code (285 atoms): 342 s on 16 vCPUs (AMD EPYC).", "HSE06 single point with a search for lower states in our DFT code (285 atoms): 611 s on 32 vCPUs (AMD EPYC).", "HSE06 relaxation of a reaction's end in our DFT code, 2 runs (285 atoms): 14 to 19 s each on one H100.", "HSE06 elastic band in our DFT code (285 atoms): 96 s on one H100.", "HSE06 single point with a search for lower states in our DFT code, 3 runs (285 atoms): 39 to 49 s each on one H100.", "HISS single point with a search for lower states in our DFT code, 3 runs (285 atoms): 53 to 66 s each on one H100.", "HISS single point with a search for lower states in our DFT code (285 atoms): 607 s on 32 vCPUs (AMD EPYC).", "RPBE single point with a search for lower states in our DFT code, 3 runs (285 atoms): 11 to 13 s each on one H100.", "RPBE single point with a search for lower states in our DFT code (285 atoms): 323 s on 16 vCPUs (Intel Xeon).", "r²SCAN displacements of hydrogen in our DFT code, 3 runs (285 atoms): 196 to 937 s each on 16 vCPUs (AMD EPYC, Intel Xeon)."]}